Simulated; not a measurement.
{"material": "Fm-3m ScSb(100) on Fd-3m ZrW₂(100)", "family": "joints between two conductors", "design": {"substrate": "ZrW2", "film": "ScSb", "fit": 1}, "method": "One abrupt interface between two stoichiometric slabs in vacuum, at 0 K, with the film strained to the substrate. Indices are on the axes of each space group's standard setting. Each crystal was relaxed beforehand in r²SCAN+rVV10 in VASP. The learned potential PET-MAD ranked its faces and endings, and with D3 chose the arrangement, and but for magnetic metals and some other magnets set the film's thinning and inner displacements and each slab's far face, which DFT holds as they are. r²SCAN+rVV10 in our DFT code (PAW, 480 eV, dipole correction) relaxed up to 6 Å on each side of the interface, and the same atoms of each slab alone, for up to three pairs of endings. The values are those of the pair with the highest work of separation less the cost of its two cuts, which is the potential's less what the bare slabs gain in DFT.", "check_against_measurements": {"summary": "The works were compared with published values for 30 pairs. The 6 pairs of solid elements, whose values rest on estimated surface energies, were 0.27 J/m² off (root mean square), but the 24 of a metal on a carbide, nitride or boride, mostly measured as liquid drops and then raised by 28% (the median by which the solid metals' calculated surface energies exceed their liquids' measured surface tensions), were 1.3 J/m² too high on average, and their differences hardly beat predicting none (1.15 against 1.26 J/m²). The work functions of 41 faces, nearly all of elements, were 0.31 eV off, and 0.11 eV too low on average. Works between other compounds, and the distance, are unchecked. About a fifth of the library was added after this comparison: most of its magnets, ordered alloys and semimetals, every crystal of over 24 atoms, and those with Pr, Nd or a noble gas.", "properties": {"work of separation": {"bar": "missed, with an error in a change of 1.18 J/m², against a bar of 0.45 and 1.44 for predicting no change", "least_change_taken_as_resolved": "1.45 J/m²"}, "contact potential": {"bar": "missed, with an error in a change of 0.41 eV, against a bar of 0.30 and 0.82 for predicting no change", "least_change_taken_as_resolved": "0.45 eV"}}}, "warnings": ["Nothing tests whether the two crystals would react, or whether this interface could be grown. Other faces, endings or oxygen contents can give very different values."], "caution": "Some of these results are doubtful; see the notes after them.", "substrate": {"formula": "ZrW2", "space_group": "Fd-3m", "lattice_lengths_A": [7.607, 7.607, 7.607], "face": "(100)", "cells_in_the_ending": 1, "outer_planes_before_relaxing": "W₂, Zr at 1.0 Å, W₂ at 1.9 Å, Zr at 2.9 Å", "bare_work_function_eV": 4.15}, "film": {"formula": "ScSb", "space_group": "Fm-3m", "lattice_lengths_A": [5.872, 5.872, 5.872], "face": "(100)", "cells_in_the_ending": 1, "outer_planes_before_relaxing": "ScSb, ScSb at 2.9 Å", "note": "The lattice lengths are the unstrained crystal's, and the bare levels the strained film's.", "bare_work_function_eV": 4.27}, "fit": "8 cells of ScSb(100) on 5 of ZrW₂(100), with [010] along [01-3], in 144.7 Å² and 169 atoms; the film is strained by +2.4% and +2.4% in the plane and −0.7% along its normal", "values": {"work_of_separation_J_per_m2": 2.55, "shortest_distance_across_A": 2.64, "contact_potential_eV": 0.12}, "standard_errors": {}, "definitions": {"work_of_separation_J_per_m2": "The energy to part the interface into two relaxed slabs, with the film still strained.", "shortest_distance_across_A": "The shortest distance between an atom of the substrate and one of the film.", "contact_potential_eV": "The film's work function less the substrate's, on the bare faces that join."}, "search": ["the learned potential PET-MAD, with D3's dispersion, relaxed 32 placings of 2 pairs of endings, and has a work of separation of 2.65 J/m² for this one", "ZrW₂ ends, before relaxing and in one cell of its face, in W₂, Zr at 1.0 Å, W₂ at 1.9 Å, Zr at 2.9 Å", "ScSb ends, before relaxing and in one cell of its face, in ScSb, ScSb at 2.9 Å"], "other_endings": ["in the same DFT with ZrW₂ ending in Zr, W₂ at 1.0 Å, Zr at 1.9 Å, W₂ at 2.9 Å, which ranks 0.28 J/m² behind: contact potential +0.62 eV and work of separation 2.26 J/m² (its joined cell's furthest atom, of Sb, moved 1.00 Å)"], "bonding": "shortest distance across 2.64 Å (Sb–W, the film's atom first); contacts within 1.17 times their covalent radii and 0.7 Å of both atoms' shortest: Sb–W 10.4 per nm² at 2.64–3.17 Å, Sc–W 14.5 per nm² at 2.78–3.33 Å, Sb–Zr 2.1 per nm² at 3.08–3.41 Å, Sc–Zr 4.1 per nm² at 3.20–3.36 Å", "structure": {"cell_A": [[5.379, 10.758, 0.0], [-10.758, 5.379, 0.0], [0.0, 0.0, 38.4]], "symbols": "Zr W W Zr W W Zr W W Zr W W Zr W W Zr W W Zr W W Zr W W Zr W W Zr W W Zr W W Zr W W Zr W W Zr W W Zr W W Zr W W Zr W W Zr W W Zr W W Zr W W Zr W W Zr W W Zr W W Zr W W Zr W W Zr W W Zr W W Zr W W Zr W W Zr W W Zr W W Zr W W Zr W W Zr W W Zr W W Sc Sb Sc Sb Sc Sb Sc Sb Sc Sb Sc Sb Sc Sb Sc Sb Sc Sb Sc Sb Sc Sb Sc Sb Sc Sb Sc Sb Sc Sb Sc Sb Sc Sb Sc Sb Sc Sb Sc Sb Sc Sb Sc Sb Sc Sb Sc Sb Sc Sb Sc Sb Sc Sb Sc Sb Sc Sb Sc Sb Sc Sb Sc Sb", "substrate_atoms": 105, "positions_from_the_learned_potential_A": [[-5.37, 8.07, 7.63], [-2.68, 6.71, 8.39], [-2.68, 9.43, 8.39], [0.01, 5.37, 9.29], [-4.03, 8.07, 10.24], [-1.34, 8.07, 10.24], [-2.69, 5.38, 11.18], [-5.38, 9.42, 12.14], [0.0, 6.71, 12.14], [-2.69, 8.07, 13.09], [-1.34, 5.38, 14.04], [-4.03, 5.38, 14.04], [0.02, 8.06, 14.99], [-2.69, 6.7, 15.94], [-2.67, 9.41, 15.91], [-5.39, 5.39, 16.86], [-4.03, 8.07, 17.74], [-1.35, 8.03, 17.81], [-2.76, 5.42, 18.83], [-5.18, 9.48, 19.54], [-0.03, 6.7, 19.7], [-5.37, 13.45, 7.63], [-2.68, 12.09, 8.39], [-8.06, 4.05, 8.39], [0.01, 10.75, 9.29], [-4.03, 13.45, 10.24], [-1.34, 13.45, 10.24], [-2.69, 10.76, 11.18], [-5.38, 14.8, 12.14], [0.0, 12.09, 12.14], [-2.69, 13.45, 13.09], [-1.34, 10.76, 14.04], [-4.03, 10.76, 14.04], [-5.37, 2.69, 15.0], [-2.68, 12.12, 15.93], [-8.08, 4.04, 15.95], [-5.37, 10.77, 16.82], [-4.03, 13.45, 17.84], [-1.35, 13.47, 17.83], [-2.64, 10.74, 18.68], [-5.35, 14.76, 19.79], [-0.15, 12.08, 19.78], [0.01, 2.69, 7.63], [-8.06, 6.71, 8.39], [-8.06, 9.43, 8.39], [-5.37, 5.37, 9.29], [-9.41, 8.07, 10.24], [-6.72, 8.07, 10.24], [-8.07, 5.38, 11.18], [0.0, 4.04, 12.14], [-5.38, 6.71, 12.14], [-8.07, 8.07, 13.09], [-6.72, 5.38, 14.04], [-9.41, 5.38, 14.04], [-5.38, 8.07, 14.97], [-8.08, 6.72, 15.93], [-8.07, 9.43, 15.93], [5.36, 10.76, 16.93], [1.35, 2.71, 17.82], [-6.72, 8.06, 17.78], [-8.1, 5.42, 18.78], [-0.0, 4.04, 19.69], [-5.49, 6.78, 19.73], [0.01, 8.07, 7.63], [2.7, 6.71, 8.39], [2.7, 9.43, 8.39], [-5.37, 10.75, 9.29], [1.35, 8.07, 10.24], [-6.72, 13.45, 10.24], [-8.07, 10.76, 11.18], [0.0, 9.42, 12.14], [-5.38, 12.09, 12.14], [2.69, 8.07, 13.09], [-6.72, 10.76, 14.04], [1.34, 5.38, 14.04], [-5.39, 13.46, 15.0], [2.69, 6.73, 15.96], [2.7, 9.43, 15.98], [-0.01, 5.37, 16.93], [1.38, 8.05, 17.87], [-6.72, 13.46, 17.9], [-8.0, 10.71, 18.8], [-0.07, 9.39, 19.66], [-5.28, 11.96, 19.58], [-5.37, 2.69, 7.63], [2.7, 12.09, 8.39], [-2.68, 4.05, 8.39], [-5.37, 16.13, 9.29], [-4.03, 2.69, 10.24], [-1.34, 2.69, 10.24], [2.69, 10.76, 11.18], [-5.38, 4.04, 12.14], [0.0, 1.34, 12.14], [-2.69, 2.69, 13.09], [4.03, 10.76, 14.04], [1.34, 10.76, 14.04], [-0.02, 2.69, 15.01], [2.68, 12.09, 15.99], [-2.7, 4.02, 15.97], [0.02, 10.75, 16.9], [-4.06, 2.69, 17.93], [-1.4, 2.67, 17.89], [2.67, 10.75, 18.87], [-5.48, 4.23, 19.6], [0.08, 1.35, 19.7], [1.86, 5.96, 30.51], [-0.83, 7.3, 30.77], [-0.83, 7.3, 27.78], [1.86, 5.95, 27.7], [1.82, 5.99, 24.78], [-0.82, 7.38, 24.88], [-0.89, 7.96, 22.13], [1.65, 5.55, 21.68], [-0.83, 0.58, 30.51], [-3.52, 1.92, 30.77], [-3.52, 1.92, 27.78], [-0.83, 0.57, 27.7], [-0.92, 0.51, 24.84], [-3.47, 2.0, 24.71], [-2.78, 2.6, 20.73], [4.27, 10.95, 21.89], [-7.56, 7.3, 30.51], [0.51, 3.27, 30.77], [0.51, 3.27, 27.78], [-7.56, 7.3, 27.7], [-7.52, 7.21, 24.77], [0.53, 3.22, 24.95], [0.53, 2.83, 22.23], [-7.53, 7.18, 21.64], [-3.52, 8.65, 30.51], [-6.21, 9.99, 30.77], [-6.21, 9.99, 27.78], [-3.52, 8.64, 27.7], [-3.6, 8.68, 24.78], [-6.29, 9.98, 24.87], [-6.34, 10.03, 22.05], [-3.77, 8.52, 21.76], [-4.87, 12.68, 30.51], [3.2, 8.64, 30.77], [3.2, 8.64, 27.78], [-4.87, 12.68, 27.7], [-4.9, 12.69, 24.88], [3.17, 8.6, 24.7], [2.67, 8.12, 20.78], [-5.04, 12.91, 22.05], [-6.21, 3.27, 30.51], [-8.9, 4.61, 30.77], [-8.9, 4.61, 27.78], [-6.21, 3.26, 27.7], [-6.18, 3.21, 24.85], [-8.91, 4.6, 24.86], [-8.79, 4.61, 22.01], [-0.79, 13.81, 21.96], [-2.18, 4.61, 30.51], [-4.86, 5.96, 30.77], [-4.87, 5.95, 27.78], [-2.18, 4.61, 27.7], [-2.09, 4.61, 24.79], [-4.82, 5.93, 24.92], [-4.67, 5.66, 22.14], [-1.73, 5.12, 21.72], [0.51, 9.99, 30.51], [-2.17, 11.33, 30.77], [-2.18, 11.33, 27.78], [0.51, 9.99, 27.7], [0.63, 10.09, 24.83], [-2.18, 11.3, 24.75], [-2.39, 11.26, 21.86], [0.91, 10.53, 21.93]], "relaxed_positions_A": [[-5.37, 8.07, 7.63], [-2.68, 6.71, 8.39], [-2.68, 9.43, 8.39], [0.01, 5.37, 9.29], [-4.03, 8.07, 10.24], [-1.34, 8.07, 10.24], [-2.69, 5.38, 11.18], [-5.38, 9.42, 12.14], [0.0, 6.71, 12.14], [-2.69, 8.07, 13.09], [-1.34, 5.38, 14.04], [-4.03, 5.38, 14.04], [0.01, 8.06, 14.99], [-2.69, 6.7, 15.94], [-2.68, 9.41, 15.91], [-5.39, 5.39, 16.87], [-4.02, 8.07, 17.79], [-1.36, 8.05, 17.83], [-2.75, 5.39, 18.82], [-5.21, 9.46, 19.58], [-0.02, 6.69, 19.7], [-5.37, 13.45, 7.63], [-2.68, 12.09, 8.39], [-8.06, 4.05, 8.39], [0.01, 10.75, 9.29], [-4.03, 13.45, 10.24], [-1.34, 13.45, 10.24], [-2.69, 10.76, 11.18], [-5.38, 14.8, 12.14], [0.0, 12.09, 12.14], [-2.69, 13.45, 13.09], [-1.34, 10.76, 14.04], [-4.03, 10.76, 14.04], [-5.37, 2.69, 15.0], [-2.69, 12.11, 15.93], [-8.07, 4.04, 15.94], [-5.37, 10.77, 16.83], [-4.03, 13.44, 17.86], [-1.36, 13.47, 17.86], [-2.65, 10.74, 18.68], [-5.34, 14.75, 19.78], [-0.12, 12.09, 19.77], [0.01, 2.69, 7.63], [-8.06, 6.71, 8.39], [-8.06, 9.43, 8.39], [-5.37, 5.37, 9.29], [-9.41, 8.07, 10.24], [-6.72, 8.07, 10.24], [-8.07, 5.38, 11.18], [0.0, 4.04, 12.14], [-5.38, 6.71, 12.14], [-8.07, 8.07, 13.09], [-6.72, 5.38, 14.04], [-9.41, 5.38, 14.04], [-5.38, 8.07, 14.97], [-8.07, 6.72, 15.93], [-8.07, 9.42, 15.93], [5.37, 10.76, 16.92], [1.36, 2.7, 17.84], [-6.72, 8.06, 17.81], [-8.09, 5.43, 18.79], [-0.0, 4.07, 19.69], [-5.46, 6.77, 19.73], [0.01, 8.07, 7.63], [2.7, 6.71, 8.39], [2.7, 9.43, 8.39], [-5.37, 10.75, 9.29], [1.35, 8.07, 10.24], [-6.72, 13.45, 10.24], [-8.07, 10.76, 11.18], [0.0, 9.42, 12.14], [-5.38, 12.09, 12.14], [2.69, 8.07, 13.09], [-6.72, 10.76, 14.04], [1.34, 5.38, 14.04], [-5.39, 13.46, 14.99], [2.7, 6.72, 15.96], [2.69, 9.42, 15.96], [-0.0, 5.37, 16.93], [1.36, 8.04, 17.86], [-6.71, 13.45, 17.88], [-8.0, 10.73, 18.79], [-0.06, 9.44, 19.66], [-5.3, 11.96, 19.63], [-5.37, 2.69, 7.63], [2.7, 12.09, 8.39], [-2.68, 4.05, 8.39], [-5.37, 16.13, 9.29], [-4.03, 2.69, 10.24], [-1.34, 2.69, 10.24], [2.69, 10.76, 11.18], [-5.38, 4.04, 12.14], [0.0, 1.34, 12.14], [-2.69, 2.69, 13.09], [4.03, 10.76, 14.04], [1.34, 10.76, 14.04], [-0.01, 2.69, 14.99], [2.69, 12.09, 15.97], [-2.7, 4.03, 15.96], [0.01, 10.75, 16.89], [-4.06, 2.69, 17.89], [-1.37, 2.69, 17.88], [2.68, 10.75, 18.8], [-5.49, 4.2, 19.64], [0.11, 1.31, 19.68], [1.85, 5.96, 30.54], [-0.84, 7.3, 30.8], [-0.84, 7.3, 27.81], [1.85, 5.95, 27.73], [1.82, 5.99, 24.81], [-0.83, 7.37, 24.91], [-0.82, 7.96, 22.13], [1.64, 5.56, 21.69], [-0.84, 0.58, 30.54], [-3.53, 1.92, 30.8], [-3.53, 1.92, 27.81], [-0.84, 0.57, 27.73], [-0.9, 0.52, 24.87], [-3.49, 1.98, 24.79], [-2.75, 2.61, 20.65], [4.27, 10.98, 21.87], [-7.56, 7.3, 30.54], [0.51, 3.26, 30.8], [0.51, 3.26, 27.81], [-7.56, 7.3, 27.73], [-7.52, 7.24, 24.79], [0.53, 3.22, 24.96], [0.51, 2.84, 22.2], [-7.49, 7.27, 21.59], [-3.53, 8.65, 30.54], [-6.22, 9.99, 30.8], [-6.22, 9.99, 27.81], [-3.53, 8.64, 27.73], [-3.6, 8.65, 24.79], [-6.28, 9.99, 24.9], [-6.31, 10.15, 22.05], [-3.77, 8.49, 21.78], [-4.87, 12.68, 30.54], [3.2, 8.64, 30.8], [3.2, 8.64, 27.81], [-4.87, 12.68, 27.73], [-4.9, 12.69, 24.9], [3.18, 8.62, 24.78], [2.67, 8.11, 20.71], [-4.98, 12.96, 22.06], [-6.22, 3.27, 30.54], [-8.9, 4.61, 30.8], [-8.91, 4.61, 27.81], [-6.22, 3.26, 27.73], [-6.19, 3.22, 24.87], [-8.9, 4.61, 24.87], [-8.79, 4.7, 21.98], [-0.85, 13.78, 21.95], [-2.18, 4.61, 30.54], [-4.87, 5.95, 30.8], [-4.87, 5.95, 27.81], [-2.18, 4.61, 27.73], [-2.12, 4.61, 24.81], [-4.83, 5.92, 24.93], [-4.65, 5.61, 22.12], [-1.74, 5.11, 21.71], [0.51, 9.99, 30.54], [-2.18, 11.33, 30.8], [-2.18, 11.33, 27.81], [0.5, 9.99, 27.73], [0.6, 10.07, 24.88], [-2.2, 11.3, 24.78], [-2.44, 11.22, 21.84], [0.88, 10.52, 21.94]], "largest_force_eV_per_A": 0.043}, "notes_on_the_results": {"warnings": ["The joined cell has rearranged, moving an atom of Sc in ScSb by 1.7 Å, and another search could end elsewhere."]}, "run_times": ["structure search with the learned potential PET-MAD and D3 (169 atoms): 290 s on 16 vCPUs (AMD EPYC).", "r²SCAN+rVV10 relaxation of a slab in our DFT code, 5 runs (64 to 169 atoms): 48 to 627 s each on 16 vCPUs (AMD EPYC, Intel Xeon).", "r²SCAN+rVV10 single point of a slab in our DFT code, 2 runs (169 atoms): 295 to 323 s each on 60 vCPUs (AMD EPYC).", "r²SCAN+rVV10 single point of a slab in our DFT code, 3 runs (64 to 105 atoms): 89 to 182 s each on 16 vCPUs (AMD EPYC, Intel Xeon)."]}